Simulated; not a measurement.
{"formula": "Ba4MnGa2S6F4", "space_group": "Cmce", "property": "a calculation that gave no result", "of": {"calculation": "magnetocrystalline anisotropy", "settings": {"functional": "r2SCAN", "self-consistent": false}}, "method": {"name": "magnetocrystalline anisotropy, for the crystal as relaxed in r²SCAN", "program": "dft"}, "notes": ["The remaining notes are on the crystal's structure and ground state.", "r²SCAN can choose the wrong magnetic order, or give one to a crystal that really has none."], "caution": "The crystal's structure or ground state is in some doubt; see the notes after the results.", "structure": {"cell": {"a": 18.794, "b": 6.157, "c": 12.826}, "sites": [["Ba", "16g", 0.1724, 0.2341, 0.3744], ["Mn", "4a", 0, 0, 0], ["Ga", "8f", 0, 0.1438, 0.6737], ["S", "8f", 0, 0.2305, 0.3431], ["S", "16g", 0.1, 0.2235, 0.1029], ["F", "8d", 0.2475, 0, 0], ["F", "8e", 0.25, 0.4827, 0.25]], "relaxed_in": "r²SCAN", "starting_structure": "a measured one from the Crystallography Open Database"}, "ground_state": {"method": "r²SCAN", "program": "dft", "energy_above_hull_meV_per_atom": 0, "magnetic_order": "antiferromagnetic"}, "notes_on_the_results": {"notes": ["The anisotropy is not settled, since the spins' response to spin–orbit coupling comes out unstable. An unstable response may be the method's fault, or the calculated collinear order may be no minimum.", "The remaining notes are on the crystal's structure and ground state.", "Without a U, the gap in r²SCAN of a compound with moments on an open d shell can be several times too narrow."]}, "run_times": {"this_calculation": ["r²SCAN single point with force-theorem magnetic anisotropy, stopped by an error, 3 runs (68 atoms, 6 k-points, spin-polarised): 11 to 14 min each on 16 vCPUs (AMD EPYC), summing to 36 min."]}}